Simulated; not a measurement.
{"property": "capture of carriers at a defect's level", "host": "germanium", "formula": "Ge", "space_group": "Fd-3m", "defect": "Rh on a site of Ge", "symbol": "Rh_Ge", "level": "(+1/0)", "series": ["Capture at the levels of Rh_Ge in germanium", "Capture at the (+1/0) level of Rh_Ge in germanium, alone and with a neighbouring defect", "Capture at the (+1/0) level of defects on a site of Ge in germanium", "Capture at the (+1/0) level of Rh on a group-IV site, in several hosts"], "method": "Every value is calculated by DFT, and not measured, in our plane-wave PAW DFT code. Each is under its method's name: the screened hybrid HSE06; DD-r²SCAN, which is r²SCAN with a share of 1/ε∞ = 0.065 of unscreened exact exchange; the middle-range hybrid HISS; or plain r²SCAN, whose gap is too narrow. The cell has 216 sites, on the measured lattice (at 298 K, doi:10.1107/S0021889875010965), with a shifted 2×2×2 k-mesh and smooth cutoffs centred on 360 eV (HSE06 and HISS) and 450 eV (DD-r²SCAN and r²SCAN). The defect's runs and the band edges take large frozen cores for Ge. Each charge's start came from a search of many sites, shapes and spins in r²SCAN and HSE06. HSE06 relaxed those starts. To find two states that a downhill path joins, one charge's structure is then given the other charge and relaxed. Each method relaxed both states at those spins, and followed each along the line through the minima, with closed shells kept unpolarised. Lower electronic states were searched for at both minima's structures, and not at the other points. The points take a looser SCF tolerance than the default, which moved a test's energy by under 0.2 meV. Where the carrier leaves its orbital on the defect, the difference of the two curves is extended as a straight line. Levels have Kumagai and Oba's correction (Phys. Rev. B 89, 195205), and count from that method's own band edges. Cross-sections follow Alkauskas, Yan and Van de Walle (Phys. Rev. B 90, 075202), on each method's anharmonic curves. All take HSE06's electron–phonon coupling with the bands within 26 meV of the edge, uncorrected for the cell's charge, and a point charge's Sommerfeld factor at HSE06's harmonic mean mass. That analysis is by our own code. There is no spin–orbit coupling, dispersion term, vibrational entropy or narrowing of the gap by vibrations.", "lab_check": {"result": "This kind missed most of the marks that were set before it was compared with measurements. Only its levels passed. The figures are HSE06's, mostly for Si, Ge and GaN, and no gate oxide or silicon nitride was checked.", "levels": "Passed in HSE06 and DD-r²SCAN, and missed in the other two. 55 of 57 were found, and missed by 0.13 eV on average (10% of the gap), and by up to 0.67. DD-r²SCAN's missed by 0.13, HISS's by 0.18 and r²SCAN's by 0.28. Differences within a host missed by 0.14 eV, which is 90% of their mean size, though those over 0.2 eV had the right sign in 93% of pairs. The only three in oxides (Ga₂O₃ and ZnO) were all about 0.4 eV too shallow (34 to 71% of their depth). HSE06's gaps of GaN and AlN are 8% too narrow, and the other hybrids' 5 to 16% too wide. Oxides' gaps may be further off.", "relaxation_energies": "Missed. 20 were too large by 0.17 eV on average (53% of the measured mean), as an offset and not a factor, and the other hybrids' were larger still. In GaN about 0.07 eV of that comes from how the measured ones are defined. Changes within a host were good to 28%, and those over 0.1 eV had the right sign in 96% of pairs. Ten phonon energies were 37% too low, largely as they leave out the ions beyond the cell.", "light": "Missed. All 16 energies were too low, by 0.45 eV on average (17%; DD-r²SCAN's missed by 12% and HISS's by 11%) and by up to 1.3 in ZnO, though changes over 0.2 eV within a host all had the right sign. Ten widths in GaN were within 11% on average, but their order was unreliable.", "cross_sections": "Missed badly. 30 of 44 got a value. The 16 that release under three times their relaxation energy were off by a median factor of 10, and by up to 10⁵. The other 14 were off by a median factor of about 6,000, and by up to 10¹⁰ or more, nearly all too low, as were all 7 at attractive centres.", "barriers": "Missed. The cross-sections' own had a value for only 11, which missed by 0.02 eV on average, or as much as their size. Of the 16 classical barriers on the curves, 8 were under 0.1 eV, and the rest were 0.12 to 2.3 eV. So a high barrier or a small cross-section here doesn't show that the real capture is slow."}, "known_error": "A random sample, of 69 levels of 25 defects, was repeated in HSE06 in a cell about twice as large, at one k-point. In gaps over 2 eV the levels moved by 0.3% of the gap on average, the relaxation energies by 1.5% of their mean and the barriers by 5% of theirs. In narrower gaps those were 1.3%, 7% and 27%, the last mostly in a few cases. Cross-sections typically moved under twofold, but at worst by over 10⁵ (in Ge). By the later, fuller set of those repeats, about one in nine distances between the minima, and one in seven Huang–Rhys factors, moved by 10% or more. Searching 26 crossings in all coordinates changed their barriers by about 20% of their mean, and lowered 5 by over 0.1 eV. In a small cell, VASP's HSE06 repeated 172 sums of the two relaxation energies to 0.3% of their mean in the wider gaps, and to 0.5% in the narrower. In one more it ended in another electronic state, and was 55% higher. A barrier that rests on an extended curve is rough. Searching 47 defects again, with three times the random moves, found a state that was over 0.1 eV lower at 5 of their 154 stable charges (3%), all in oxides.", "definitions": "Q is the mass-weighted distance along the straight line from the higher charge's minimum (x = 0) to the lower's (x = 1). A charge's relaxation energy is its energy at the other's structure above its own minimum. Its phonon energy is from the cell's curvature along Q about that minimum, and its Huang–Rhys factor counts the phonons in its relaxation. A barrier on the curves is the least classical energy at which the two states meet, with the carrier at its band's edge. Tunnelling or a crossing off the line can make a real activation energy far lower, and a repulsive centre's field adds to it. Marcus's is (released − λ)²/4λ, for the mean relaxation energy λ, where the two are within twofold. A capture is inverted if it releases more than the final charge's relaxation energy. Light's energies are vertical ones, between the level and that band's edge. They're given where they lie in the gap and both charges keep the carrier on the defect, and don't show that it glows. A width is at half height, for a Gaussian. It takes one vibration along the line for all those in the cell, and so is narrower than they would give wherever soft and stiff ones both take part. A cross-section is for direct capture by many phonons alone, into one final structure, and is the coefficient over √(3kT/m), with the density-of-states mass. It leaves out capture through excited or hydrogen-like states, other vibrations, Auger capture and light, so a real one can be far larger. The carrier is taken to be in its band, though many oxides trap holes by themselves. A host's atom between the sites, with an empty site beside it, has sometimes just swung aside by about 1 Å, with its bonds whole. A small v is a vacancy.", "notes_with_values_in_HSE06_unless_they_name_another_method": ["Some of these results are doubtful; see the notes after them."], "band_gap_eV": {"HSE06": 0.79, "DD-r²SCAN": 0.7, "HISS": 1.06, "r²SCAN": 0.45}, "level_above_valence_band_eV": {"HSE06": 0.27, "DD-r²SCAN": 0.26, "HISS": 0.35, "r²SCAN": 0.12}, "distance_between_the_minima_u½Å": {"HSE06": 3.29, "DD-r²SCAN": 2.88, "HISS": 3.13, "r²SCAN": 0.64}, "longest_move_of_an_atom_Å": {"HSE06": 0.14, "DD-r²SCAN": 0.12, "HISS": 0.13, "r²SCAN": 0.02}, "states": [{"charge": 1, "net_spin_μB": 0, "structure_in_HSE06": "One Rh lies on a 4-fold site of Ge, with 4 Ge at 2.38 Å.", "relaxation_energy_eV": {"HSE06": 0.13, "DD-r²SCAN": 0.11, "HISS": 0.15, "r²SCAN": 0.02}, "phonon_energy_meV": {"HSE06": 11, "DD-r²SCAN": 11, "HISS": 12, "r²SCAN": 20}, "Huang_Rhys_factor": {"HSE06": 13.0, "DD-r²SCAN": 10.0, "HISS": 13.0, "r²SCAN": 0.98}}, {"charge": 0, "net_spin_μB": 1, "structure_in_HSE06": "One Rh lies on a 4-fold site of Ge, with 4 Ge at 2.37 Å.", "relaxation_energy_eV": {"HSE06": 0.08, "DD-r²SCAN": 0.02, "HISS": 0.13, "r²SCAN": 0.02}, "phonon_energy_meV": {"HSE06": 10, "DD-r²SCAN": 11, "HISS": 11, "r²SCAN": 20}, "Huang_Rhys_factor": {"HSE06": 7.5, "DD-r²SCAN": 2.1, "HISS": 11.0, "r²SCAN": 0.99}}], "electron_capture": {"reaction": "Rh_Ge(+1) + e⁻ → Rh_Ge(0)", "centre": "attractive", "energy_released_eV": {"HSE06": 0.52, "DD-r²SCAN": 0.44, "HISS": 0.71, "r²SCAN": 0.33}, "barrier_rests_on_an_extended_curve_in": "HSE06, DD-r²SCAN, HISS and r²SCAN", "barrier_on_the_curves_eV": {"HSE06": 0.33, "DD-r²SCAN": 0.29, "HISS": 0.62, "r²SCAN": 1.17}, "Marcus's_barrier_eV": {"HSE06": 0.41, "HISS": 0.6, "r²SCAN": 1.22}, "emitted_light_eV": {"HSE06": 0.44, "DD-r²SCAN": 0.42, "HISS": 0.58, "r²SCAN": 0.31}, "its_width_at_0_K_eV": {"r²SCAN": 0.05}, "absorbed_light_that_frees_the_carrier_eV": {"HSE06": 0.65, "DD-r²SCAN": 0.56, "HISS": 0.86, "r²SCAN": 0.35}, "doubts_on_the_cross_section": "In HSE06 the capture releases over three times its relaxation energy, where one vibration gives far too little, and other routes usually take over. An attractive centre often captures much faster through its hydrogen-like states.", "direct_multiphonon_cross_section_at_300_K_cm²": {"HSE06": 1.7e-19, "DD-r²SCAN": 5.6e-19, "HISS": 1.7e-23, "r²SCAN": 5.4e-24}, "its_range_among_the_hybrids_in_decades": 4.5, "in_HSE06": {"coupling_eV_per_u½Å": 0.0029, "coupling_taken_at": "Rh_Ge(0)", "Sommerfeld_factor_at_300_K": 3.8, "coefficient_at_300_K_cm³_per_s": 4.4e-12, "cross_section_cm²": {"150 K": 1.9e-22, "450 K": 3.2e-18}, "its_activation_energy_near_300_K_eV": 0.22}}, "hole_capture": {"reaction": "Rh_Ge(0) + h⁺ → Rh_Ge(+1)", "centre": "neutral", "energy_released_eV": {"HSE06": 0.27, "DD-r²SCAN": 0.26, "HISS": 0.35, "r²SCAN": 0.12}, "barrier_rests_on_an_extended_curve_in": "HSE06, DD-r²SCAN and HISS", "barrier_on_the_curves_eV": {"HSE06": 0.04, "DD-r²SCAN": 0.05, "HISS": 0.07, "r²SCAN": 0.12}, "Marcus's_barrier_eV": {"HSE06": 0.07, "HISS": 0.08, "r²SCAN": 0.11}, "emitted_light_eV": {"HSE06": 0.14, "DD-r²SCAN": 0.15, "HISS": 0.2, "r²SCAN": 0.1}, "its_width_at_0_K_eV": {"HSE06": 0.08, "DD-r²SCAN": 0.08, "HISS": 0.09, "r²SCAN": 0.05}, "absorbed_light_that_frees_the_carrier_eV": {"HSE06": 0.35, "DD-r²SCAN": 0.28, "HISS": 0.48, "r²SCAN": 0.14}, "no_cross_section": "No usable electron–phonon coupling was obtained."}, "agreement_between_methods": {"the_level_lies": {"in the gap's lower half": "HSE06, DD-r²SCAN, HISS and r²SCAN"}, "the_lower_barrier_on_the_curves_is": {"the hole's": "HSE06, DD-r²SCAN, HISS and r²SCAN"}, "the_electron's_capture_is": {"inverted": "HSE06, DD-r²SCAN, HISS and r²SCAN"}, "the_hole's_capture_is": {"inverted": "HSE06, DD-r²SCAN, HISS and r²SCAN"}, "range_of_λ_among_the_hybrids_as_percent_of_its_mean": 69}, "atoms_in_HSE06": {"orbital_that_takes_the_carrier": "By Löwdin's projections at x = 0.5 and one k-point, which can make like atoms differ, it has 16% on Rh1 (mostly d), 16% on Ge2 (mostly p) and 16% on Ge4 (mostly p), and 13% on the half of the atoms that is furthest from the defect.", "bonds_and_near_distances_that_change_most_Å_from_+1_to_0": ["Ge4–Ge5 2.470 → 2.424", "Ge6–Ge2 2.470 → 2.424", "Ge8–Ge5 2.467 → 2.436", "Ge6–Ge7 2.467 → 2.436", "Ge8–Ge10 2.458 → 2.439", "Ge7–Ge9 2.458 → 2.439"], "columns": "atom | place at x = 0, in Å from the defect's middle | move to x = 1, in Å | moments at x = 0 and 1, in μB", "nearest_atoms": ["Rh1 | 0.00 0.00 0.00 | 0.00 -0.14 0.00 | 0.00 0.27", "Ge1 | -1.38 1.38 -1.38 | 0.06 -0.05 0.06 | 0.00 0.02", "Ge2 | -1.38 -1.38 1.38 | -0.08 0.07 0.08 | 0.00 0.11", "Ge3 | 1.38 1.38 1.38 | -0.06 -0.05 -0.06 | 0.00 0.02", "Ge4 | 1.38 -1.38 -1.38 | 0.08 0.06 -0.08 | 0.00 0.11", "Ge5 | 2.82 0.02 -2.82 | 0.07 0.00 -0.07 | 0.00 0.04", "Ge6 | -2.82 0.02 2.82 | -0.07 0.00 0.07 | 0.00 0.04", "Ge7 | -4.24 -1.42 4.24 | -0.05 0.00 0.05 | 0.00 0.03", "Ge8 | 4.24 -1.42 -4.24 | 0.05 0.00 -0.05 | 0.00 0.03", "Ge9 | -5.65 0.00 5.65 | -0.03 0.00 0.03 | 0.00 0.01", "Ge10 | 5.65 0.00 -5.65 | 0.03 0.00 -0.03 | 0.00 0.01"]}, "curves_in_HSE06": {"columns": "x | Q in u½Å | the cell's energy in eV above its own minimum, of Rh_Ge(+1) | of Rh_Ge(0). Brackets mark a point that the curve leaves out, as one charge's electrons are changing their state there or before it, and a dash one that wasn't obtained.", "points": ["-4.07 | -13.38 | 2.566 | (2.588)", "-2.97 | -9.77 | 1.391 | (1.417)", "-1.98 | -6.51 | 0.610 | (0.700)", "-1.00 | -3.30 | 0.152 | (0.228)", "0.00 | 0.00 | 0.000 | (0.077)", "0.25 | 0.82 | 0.009 | (0.065)", "0.50 | 1.64 | 0.034 | 0.033", "0.75 | 2.46 | 0.076 | 0.009", "1.00 | 3.29 | 0.133 | 0.000", "2.04 | 6.69 | (0.499) | 0.149", "3.06 | 10.06 | (1.031) | 0.609", "4.10 | 13.48 | (1.881) | 1.435", "5.07 | 16.65 | – | 2.639"]}, "host_crystal": {"primitive_cell_Å": ["0.0000 2.8289 -2.8289", "-2.8285 -2.8288 0.0000", "0.0000 2.8289 2.8289"], "supercell_matrix": [[3, 6, 3], [3, 0, 3], [3, 0, -3]], "nearest_image_Å": 17, "means_over_directions_in_HSE06": {"optical_permittivity": 15.36, "static_permittivity": 15.4}, "masses_of_one_band_and_valley_in_HSE06": {"electron": {"density_of_states": 0.21, "harmonic_mean": 0.12}, "hole": {"density_of_states": 0.39, "harmonic_mean": 0.077}}}, "notes_on_the_results": {"notes_with_values_in_HSE06_unless_they_name_another_method": ["In HSE06, DD-r²SCAN and HISS the carrier changes its orbital on the defect between the minima. The curves keep to one orbital, so barriers beyond that change are less sure."]}, "run_times": ["HSE06 relaxation and search for lower electronic states in our DFT code, 3 runs (216 atoms): 36 to 80 s each on one H200.", "HSE06 in our DFT code: both charges' relaxations, the points of both curves, and the searches for lower electronic states (216 atoms): 483 s on one H200.", "HSE06 relaxation of the perfect supercell, and band edges in the primitive cell, in our DFT code (216 atoms): 15 s on one H100.", "HSE06 electron–phonon couplings with the band edges in our DFT code (216 atoms): 267 s on one H200.", "DD-r²SCAN in our DFT code: both charges' relaxations, the points of both curves, and the searches for lower electronic states (216 atoms): 868 s on one H100.", "DD-r²SCAN relaxation of the perfect supercell, and band edges in the primitive cell, in our DFT code (216 atoms): 23 s on one H200.", "HISS in our DFT code: both charges' relaxations, the points of both curves, and the searches for lower electronic states (216 atoms): 464 s on one H200.", "HISS relaxation of the perfect supercell, and band edges in the primitive cell, in our DFT code (216 atoms): 36 s on one H200.", "r²SCAN in our DFT code: both charges' relaxations, the points of both curves, and the searches for lower electronic states (216 atoms): 3,150 s on 32 vCPUs (AMD EPYC).", "r²SCAN relaxation of the perfect supercell, and band edges in the primitive cell, in our DFT code (216 atoms): 61 s on 32 vCPUs (AMD EPYC)."]}